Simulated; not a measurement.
{"formula": "YCo", "space_group": "Cmcm", "property": "magnetocrystalline anisotropy and orbital moments", "method": {"name": "r²SCAN with spin–orbit coupling, in the projected form, by second variation, summed by tetrahedra", "program": "dft", "known_error": "On 20 ferromagnetic metals in our tests, given their measured structures and orders, it had the measured easy direction for 16 and the anisotropy constant within a factor of two for 10, but another order can reverse its sign. r²SCAN has no unique form for spins that can tilt. On 60 random magnets with small cells, in the DFT code but with smearing, older PAW data and coarser k-meshes, the spin–orbit part in its multicollinear form, which we trust less, differed from the projected form's by a median of 21%, and had the other sign for 6. In the projected form, second variation came within 10% of self-consistent runs for 56 of the 58 of those that had both."}, "notes": ["The anisotropy is for 0 K, and includes the dipolar energy. We haven't tested the orbital moments against measurements.", "The remaining notes are on the crystal's structure and ground state.", "A real form can lie above another if it is made at high pressure or temperature. DFT can also misrank two forms, as r²SCAN puts rutile above anatase, and hcp Co above bcc.", "r²SCAN puts the magnetic metals Cr, Fe and Co too low in energy beside many of their compounds, so one that has been made can seem unstable, most of all where that element is among its competing phases.", "r²SCAN can give a metal moments that are too large, or that the real one lacks, and can choose the wrong order."], "caution": "The crystal's structure or ground state is in some doubt; see the notes after the results.", "values": {"anisotropy_constant_MJ_per_m3": 0.014, "anisotropy_energy_meV_per_magnetic_atom": 0.0036, "easy_axis": "[1 −0.14 0]", "hard_axis": "[0.89 1 0]", "direction_is_clear_of_the_k_point_error": true, "orbital_moments_μB": {"spins along [1 −0.14 0]": {"Y": -0.007, "Co": 0.062}, "spins along c": {"Y": -0.008, "Co": 0.063}}}, "structure": {"cell": {"a": 4.107, "b": 10.456, "c": 3.894}, "sites": [["Y", "4c", 0, 0.1431, 0.25], ["Co", "4c", 0, 0.4469, 0.25]], "relaxed_in": "r²SCAN", "starting_structure": "a calculated one from the Materials Project"}, "ground_state": {"method": "r²SCAN", "program": "dft", "energy_above_hull_meV_per_atom": 17, "magnetic_order": "antiferromagnetic"}, "notes_on_the_results": {"notes": ["In the calculated order, spins are parallel out to 3.89 Å, and opposed in all of the Co–Co pairs at 4.11 Å and in all at 4.68 Å. The real crystal's pattern can be another.", "Spin–orbit coupling is added to the collinear state by second variation. In r²SCAN the spin moments within atomic spheres are Y ±0.06, Co ±1.49 μB.", "The easiest direction is [1 −0.14 0]. Spins along c cost 0.0036 meV per magnetic atom more, and along [0.89 1 0], the hardest, 0.1476. The barrier between the first two is K = 0.014 MJ/m³, to within about 0.006 from the k-points and how they are summed. The order has less symmetry than the crystal, and this is for the domain whose spins are reversed by the shortest step along [1 −1 0] and kept by that along [110].", "In meV per magnetic atom, the energy along c less that along [1 −0.14 0] is made of +0.0264 from spin–orbit coupling in second variation with smearing, +0.0031 from removing the smearing and −0.0259 from the dipolar fields between the atoms (without a sample's shape). Half the change in each element's spin–orbit energy is Y +0.0097, Co +0.0156. That splits what two elements cause together equally between them, and would add up to the first part if second order were exact.", "Orbital moments are means over a site's atoms, projected on orthogonalised (Löwdin) atomic orbitals, in second variation, and positive where parallel to the atom's spin.", "The dipolar part is summed over the spin density of the run without spin–orbit coupling. It leaves out each atom's field on itself, taking an atom to be all the points that lie nearest to it. With touching spheres as the atoms, it would be −0.0303 meV per magnetic atom, in place of −0.0259.", "In its projected form, r²SCAN sees the spin density only along the direction that is being tested, so a tilt of the spins away from that direction has no exchange field.", "The finest k-mesh has 2,304 points. The directions' energies are summed on it by tetrahedra, which have no smearing but converge more slowly with the k-mesh. The density, the spin and orbital moments and the elements' shares have a Gaussian smearing of 0.1 eV. The PAW data and the cutoff, of 561 eV, are the defaults of the DFT code.", "The remaining notes are on the crystal's structure and ground state.", "The crystal lies 17 meV per atom above another structure of this formula, one from the Materials Project in space group R-3m.", "In its magnetic order, a distortion strains the crystal by up to 0.6%, which is averaged out in the structure that is given."]}, "run_times": {"this_property": ["r²SCAN single point (8 atoms, 288 k-points, spin-polarised): 53 s on 8 vCPUs (Intel Xeon).", "NumPy and SciPy, dipolar sum over the spin density: 6 s on 8 vCPUs (Intel Xeon).", "r²SCAN single point with force-theorem magnetic anisotropy, continued from the converged state (8 atoms, 288 k-points, 2,304-point k-mesh for the non-self-consistent bands, spin-polarised): 10 min on 8 vCPUs (Intel Xeon).", "Together these used 89 vCPU-minutes."]}}